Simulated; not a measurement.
{"formula": "Pd2Ga3", "space_group": "P-3m1", "property": "Bader charges", "method": {"name": "r²SCAN, with Bader's analysis of the density", "program": "our DFT code", "known_error": "In our tests on over 100 crystals, our DFT code's and VASP's mean charges of an element differed by 0.01 e in the median, and by about 0.3 e at most, in perchlorates, where our DFT code's match a calculation with all the electrons."}, "notes": ["Sites are numbered by element in the order of the structure's list, and are given only where an element's atoms differ by 0.05 e or more.", "A Bader charge is not an oxidation state: in a salt it's usually smaller, and in an alloy it also counts how the atoms share the space.", "Our own script averages the atoms' charges, and gives any maximum of the density on a bond between two like atoms of a non-metal or metalloid to those atoms.", "Electrons between the atoms, as in an electride, count as an atom's unless the density has a maximum there."], "values": {"mean_charges_e": {"Pd": -0.73, "Ga": 0.49}, "charges_of_unlike_sites_e": {"Ga1": 0.56, "Ga2": 0.46}, "mean_basin_volumes_Å3": {"Pd": 18.3, "Ga": 14.8}}, "structure": {"cell": {"a": 4.254, "c": 5.174}, "sites": [["Pd", "2d", "1/3", "2/3", 0.1513], ["Ga", "1a", 0, 0, 0], ["Ga", "2d", "1/3", "2/3", 0.6387]], "relaxed_in": "r²SCAN", "starting_structure": "a calculated one from the Alexandria database"}, "ground_state": {"method": "r²SCAN", "program": "our DFT code", "energy_above_hull_meV_per_atom": 0, "magnetic_order": "none"}, "run_times": {"this_property": ["Our DFT code, r²SCAN single point with Bader charges (5 atoms, 1,152 k-points): 12 s on 4 vCPUs (AMD EPYC)."]}}